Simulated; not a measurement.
{"formula": "Yb2RuH6", "space_group": "Fm-3m", "property": "orbital make-up of the electronic states", "method": {"name": "r²SCAN, with Löwdin's projections of the states", "program": "our DFT code", "known_error": "In our tests on 61 crystals, our DFT code and VASP agreed within 0.05 eV on a centre and 1 point on a share nine times in ten, but another choice of orbitals often changes a share by 10 to 60% of itself, and typically moves a centre by 0.1 eV, or by 0.3 for an early metal's d and 0.7 for a metal's p."}, "notes": ["Our DFT code projects the states on free atoms' orbitals, made orthogonal by Löwdin's method, and our own script averages over energy, so counts and shares are approximate.", "A shell's centre is the mean energy of the middle 80% of its filled states, over all its element's atoms, and its marks are the means around their 10% and 90% points. Its count includes its share of the bonds, so a formally empty shell has one too.", "Energies are from the Fermi level, and states are counted down to −12 eV, or −17 for Yb 5d. A shell may have gaps between its marks, so its centre is a mean and needn't be a level. Weight in a distant band can pull a mark far out, and the centre too.", "Densities of states are of both spins, and are converged to about 5%, except beside narrow peaks and in dips. Those at the Fermi level are averaged over about 0.1 eV, so beside a steep edge they take in its tail.", "Most metals' empty p shells aren't projected on, so their neighbours' counts and shares take in part of that weight.", "The d shell of Yb is wide enough to take in part of the neighbours' states, so its weight in the filled states and at the Fermi level can be too high.", "These states are calculated without spin–orbit coupling, which would split Yb 4f.", "The remaining notes are on the crystal's structure and ground state.", "r²SCAN binds trivalent Yb too weakly, by about 0.6 eV for each Yb atom beyond its usual error, and divalent YbCl₂ by 0.4, in our tests against measurement."], "caution": "Some of these results are doubtful; see the notes after them.", "structure": {"cell": {"a": 7.127}, "sites": [["Yb", "8c", 0.25, 0.25, 0.25], ["Ru", "4a", 0, 0, 0], ["H", "24e", 0.2407, 0, 0]], "relaxed_in": "r²SCAN", "starting_structure": "a calculated one from the Materials Project"}, "values": {"filled_shells": {"Yb 5d": {"electrons_per_atom": 1.5, "centre_eV": -5.49, "lower_mark_eV": -7.8, "upper_mark_eV": -2.6}, "Yb 4f": {"electrons_per_atom": 13.8, "centre_eV": -0.17, "lower_mark_eV": -0.2, "upper_mark_eV": -0.1}, "Ru 4d": {"electrons_per_atom": 7.5, "centre_eV": -3.97, "lower_mark_eV": -7.1, "upper_mark_eV": -3.1}, "H 1s": {"electrons_per_atom": 1.1, "centre_eV": -5.96, "lower_mark_eV": -8.1, "upper_mark_eV": -4.4}}, "states_at_the_fermi_level_per_eV_per_atom": 0.32, "mean_states_per_eV_per_atom_in_ranges_from_the_fermi_level": {"−1.5 to 0 eV": 2.07, "−0.3 to 0 eV": 10.08, "0 to 0.3 eV": 0.1, "0 to 1.5 eV": 0.17}, "shares_at_the_fermi_level_percent": {"Yb 4f": 98, "Ru 4d": 1, "Yb 5d": 1}, "states_at_the_fermi_level_per_eV_per_atom_of_its_element": {"Yb 5d": 0.011, "Yb 4f": 1.41, "Ru 4d": 0.034, "H 1s": 0.002}}, "ground_state": {"method": "r²SCAN", "program": "our DFT code", "energy_above_hull_meV_per_atom": 0, "magnetic_order": "none"}, "notes_on_the_results": {"notes": ["Averaged over about 0.1 eV, the curve that gives the ranges' means has 1.974 at its own Fermi level, so the figures at the Fermi level depend much on how the states are smeared and sampled.", "Within 1.5 eV of the Fermi level the density of states, per eV and atom and averaged over about 0.1 eV, is highest (13.91) at −0.15 eV. It stays above half of that from −0.28 to −0.08 eV. Unaveraged, it is under 0.002, as in a gap or a very light band, from about −3.07 to −0.43 eV.", "The remaining notes are on the crystal's structure and ground state.", "r²SCAN puts ytterbium's filled 4f states too high, which often closes a gap. In that functional the crystal's electrons nearly fill whole bands, so the real one may well be a semiconductor.", "Spin–orbit coupling takes the ground state's density of states at the Fermi level from 0.32 to 1.13 per eV per atom. So large a change may come from a sharp peak, and is then unreliable."]}, "run_times": {"this_property": ["Our DFT code, r²SCAN single point with density of states (9 atoms, 9×9×9 k-mesh, 16×16×16 k-mesh for the density of states): 18 s on 4 vCPUs (AMD EPYC)."]}}